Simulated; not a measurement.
{"material": "Al0.75Sc0.25N with B on 12.5% of the cation sites, stress-free", "series": ["Wurtzites with 6 B on cation sites, in a cell of 48 formula units, stress-free: the host changes", "Al0.75Sc0.25N with n B on cation sites, in a cell of 48 formula units, stress-free: the number n changes", "Al0.75Sc0.25N with 6 X on cation sites, in a cell of 48 formula units, stress-free: the element X changes"], "method": "Plane-wave PAW DFT in our DFT code, with static nuclei, in a neutral periodic cell of 48 formula units, Al30Sc12B6N48. Structures were searched with the learned potential PET-MAD, which also proposed the steps, and relaxed on r²SCAN+rVV10's forces at the k-point (¼, ¼, ¼). Values in r²SCAN, PBEsol and LDA are each relaxed again in that functional, on its own lattice, and HSE06's are single points on the r²SCAN+rVV10 structures. Energies, gaps and charges are taken on four k-points that include Γ, after a search for lower electronic states, which also tries spin in the main method, and in the others if the gap is narrow. A gap is between the last filled and the first empty level there, a defect's included. The smooth cutoff is centred at 570 eV, or 510 eV in HSE06. The cell's size and c/a are free, and it keeps its hexagonal shape. The cations are in one fixed quasi-random arrangement. Coordinations are Hoppe's effective ones, with their weighted bond lengths. The dopants' and vacancies' sites aren't searched again in the reversed state, so it can differ in energy. Uniform reversal is a climbing elastic band on which the columns of atoms along c are held in step. The atoms are otherwise free. A barrier is its top over the starting state. That top wasn't tested for a second unstable direction, so a lower way may lie beside it. The polarisation is half the charge that a reversal moves along c, by Berry phases. Those phases, and the images' and the reversed state's energies, are at (¼, ¼, ¼). The steepest slope is the field along c at which the band's own path would run downhill throughout. Nothing is relaxed in a field, so it only estimates the intrinsic coercive field. Real films switch by nuclei and moving walls, at lower fields. The free path holds no atoms, and its barrier depends on the cell's size. It was searched with PET-MAD, on which its way between the saddles rests. The other methods have only the saddle that is highest in the main one.", "known_errors": ["The checks against measurements give mean differences, for r²SCAN+rVV10 unless another method is named. Our marks were set beforehand. A value's is in brackets, and changes between compositions or stresses have to be within 50% of their size, with 80% going the right way.", "The polarisation, against the remanent one of AlScN, AlBN, AlYN, AlGdN, GaScN and ZnMgO films: 7% off on 15 values (mark 10%); the changes are 37% off; 6 of 6 go the right way. This met our marks.", "The steepest slope of a uniform reversal's energy against its polarisation, in stress-free cells, against alloy films' coercive fields: 4.0 times as large on 9 values (mark 50%). This missed our marks. In clamped AlScN it's 6 times. Films switch by nuclei and moving walls.", "That slope's relative changes, against those of coercive fields: the changes are 39% off; 12 of 14 go the right way. This met our marks.", "Barriers have no measured values. Other dopants weren't checked, nor the effects of vacancies.", "VASP's r²SCAN+rVV10 differs by 1% on 6 barriers (of 228 meV per formula unit on average).", "In undoped crystals, on 24 barriers (of 409 meV per formula unit on average), the differences from the RPA are 3% for r²SCAN+rVV10, 4% for r²SCAN, 8% for PBEsol, 4% for LDA and 2% for HSE06.", "The free path is searched twice, the second time harder, and the lower sound one is kept. ", "Our DFT code warns that the Berry phases' mesh is coarse, but 2×2×4 k-points changed 7 polarisations by 0.2% at most.", "Another quasi-random arrangement of the dopants changed 12 uniform barriers by 4% on average, and 19 meV per formula unit at most."], "starting_state": {"r²SCAN+rVV10": {"a_A": 3.199, "c_A": 4.857, "c_over_a": 1.518, "mean_u": 0.3897, "least_and_most_buckling_of_a_column_A": [0.24, 0.85], "volume_per_cation_site_A3": 21.51, "by_element": {"Al": {"coordination": 4.0, "bond_A": 1.895, "bader_charge_e": 2.49}, "B": {"coordination": 3.1, "bond_A": 1.526, "bader_charge_e": 2.25}, "Sc": {"coordination": 4.0, "bond_A": 2.085, "bader_charge_e": 1.89}, "N": {"coordination": 3.0, "bond_A": 1.804, "bader_charge_e": -2.31}}}, "gap_eV": {"r²SCAN+rVV10": 2.43, "HSE06": 3.26}}, "uniform_reversal": {"by the layered hexagonal structure": {"motion": "Each buckled layer flattens, and buckles the other way.", "barrier_meV_per_formula_unit": {"r²SCAN+rVV10": 179.9, "r²SCAN": 187.3, "PBEsol": 151.4, "LDA": 148.5, "HSE06": 182.8}, "polarisation_uC_per_cm2": {"r²SCAN+rVV10": 114.6, "r²SCAN": 115.3, "PBEsol": 112.7, "LDA": 113.3}, "steepest_slope_as_a_field_there_and_back_MV_per_cm": {"r²SCAN+rVV10": [20.0, 29.7], "r²SCAN": [21.2, 33.1], "PBEsol": [15.7, 18.1], "LDA": [15.1, 15.3]}, "reversed_state's_energy_meV_per_formula_unit": {"r²SCAN+rVV10": 16.7, "r²SCAN": 17.3, "PBEsol": 12.0, "LDA": 11.6}, "r²SCAN+rVV10": {"anions'_mean_travel_against_the_cations_A": 1.016, "effective_charge_of_an_anion_over_that_travel_e": -3.03, "images": {"charge_switched_uC_per_cm2": [0.0, 5.4, 15.3, 30.2, 56.9, 94.1, 129.7, 163.0, 189.0, 204.2, 214.8, 223.2, 229.2], "energy_meV_per_formula_unit": [0.0, 4.1, 23.6, 63.1, 119.6, 167.0, 179.7, 165.5, 131.9, 91.6, 49.2, 24.3, 16.7], "largest_force_left_eV_per_A": 0.07}}, "top": {"r²SCAN+rVV10": {"a_A": 3.302, "c_A": 4.392, "c_over_a": 1.33, "mean_u": 0.5067, "least_and_most_buckling_of_a_column_A": [-0.09, 0.25], "volume_per_cation_site_A3": 20.74, "by_element": {"Al": {"coordination": 4.2, "bond_A": 1.936, "bader_charge_e": 2.51}, "B": {"coordination": 2.6, "bond_A": 1.485, "bader_charge_e": 2.23}, "Sc": {"coordination": 4.6, "bond_A": 2.107, "bader_charge_e": 1.89}, "N": {"coordination": 3.2, "bond_A": 1.824, "bader_charge_e": -2.32}}}, "gap_eV": {"r²SCAN+rVV10": 2.04, "HSE06": 2.89}}}}, "lowest_free_path_found": {"search": "PET-MAD relaxed 10 paths, towards 1 reversed state. The one that was kept, by its r²SCAN+rVV10 top, began as the route by the layered hexagonal structure, taken by single columns. It has 20 high summits in PET-MAD, of which r²SCAN+rVV10 refined 1.", "barrier_meV_per_formula_unit": {"r²SCAN+rVV10": 44.5, "r²SCAN": 44.6, "PBEsol": 38.4, "HSE06": 42.9}, "r²SCAN+rVV10": {"barrier_eV_per_cell": 2.14, "barrier_over_the_lowest_uniform_one": 0.25, "columns_at_the_top": {"under a fifth of the way": 18, "on their way": 2, "over four fifths of the way": 4}}, "top": {"r²SCAN+rVV10": {"a_A": 3.199, "c_A": 4.853, "c_over_a": 1.517, "mean_u": 0.4286, "least_and_most_buckling_of_a_column_A": [-0.61, 0.77], "volume_per_cation_site_A3": 21.5, "by_element": {"Al": {"coordination": 3.9, "bond_A": 1.893, "bader_charge_e": 2.5}, "B": {"coordination": 3.2, "bond_A": 1.55, "bader_charge_e": 2.24}, "Sc": {"coordination": 4.1, "bond_A": 2.09, "bader_charge_e": 1.89}, "N": {"coordination": 3.1, "bond_A": 1.816, "bader_charge_e": -2.31}}}, "gap_eV": {"r²SCAN+rVV10": 2.59, "HSE06": 3.43}}}, "changes": {"from": "AlN with Sc on 25% of the cation sites, stress-free", "the barrier to uniform reversal by the layered hexagonal structure, in meV per formula unit": {"r²SCAN+rVV10": 62.5, "r²SCAN": 60.5, "PBEsol": 66.0, "LDA": 68.7, "HSE06": 67.5, "methods_agree_on_the_sign": "yes"}, "the barrier on the lowest free path found, in meV per formula unit": {"r²SCAN+rVV10": -30.7, "r²SCAN": -28.6, "PBEsol": -33.0, "HSE06": -29.4, "methods_agree_on_the_sign": "yes among these, but there is no value in LDA"}, "the polarisation that reverses by the layered hexagonal structure, in μC/cm²": {"r²SCAN+rVV10": -2.3, "r²SCAN": -2.0, "PBEsol": -2.9, "LDA": -3.3, "methods_agree_on_the_sign": "yes"}}, "r²SCAN+rVV10_structure_at_the_top_by_the_layered_hexagonal_structure": {"cell_A": [[9.907, 0.0, 0.0], [0.0, 11.44, 0.0], [0.0, 0.0, 8.784]], "fractional_positions": {"Al": "0.9969 0.0034 0.9578; 0.1637 0.2571 0.9751; 0.0040 0.1629 0.2011; 0.1583 0.4187 0.2128; 0.9997 0.0008 0.4758; 0.9991 0.1868 0.7277; 0.0074 0.4946 0.9299; 0.1604 0.9205 0.2289; 0.9965 0.5021 0.4984; 0.1438 0.7502 0.4737; 0.9954 0.6684 0.7242; 0.1647 0.9237 0.7085; 0.3321 0.1760 0.2241; 0.5068 0.4103 0.2336; 0.5198 0.2463 0.4641; 0.3376 0.4908 0.9775; 0.4996 0.7323 0.9581; 0.5005 0.9118 0.2211; 0.5039 0.7425 0.4833; 0.5061 0.9077 0.7164; 0.8403 0.2535 0.9824; 0.6796 0.1544 0.2237; 0.6775 0.9826 0.4681; 0.8379 0.2556 0.4473; 0.6800 0.1601 0.7103; 0.8429 0.7370 0.9700; 0.8532 0.9042 0.2233; 0.6879 0.5015 0.4517; 0.6866 0.6554 0.7228; 0.8392 0.9063 0.7156", "B": "0.1016 0.2718 0.4491; 0.1694 0.4141 0.7552; 0.0102 0.6722 0.2193; 0.7971 0.3915 0.7202; 0.6280 0.5267 0.0389; 0.8419 0.7429 0.4746", "Sc": "0.1544 0.7516 0.9710; 0.3358 0.0039 0.9669; 0.5177 0.2574 0.9761; 0.3398 0.0049 0.4693; 0.3268 0.1914 0.7055; 0.5235 0.4226 0.7179; 0.3219 0.6572 0.2295; 0.3178 0.4646 0.4731; 0.3155 0.6511 0.7157; 0.6780 0.9875 0.9698; 0.8559 0.4331 0.2044; 0.6817 0.6830 0.2324", "N": "0.9985 0.0058 0.2423; 0.1602 0.2474 0.1974; 0.0113 0.1813 0.4817; 0.1298 0.3879 0.4313; 0.9948 0.0110 0.7056; 0.1486 0.2828 0.7466; 0.9973 0.1646 0.9619; 0.1688 0.4224 0.9805; 0.0266 0.5442 0.2333; 0.1356 0.7520 0.2344; 0.9688 0.6757 0.5053; 0.1586 0.9144 0.4709; 0.0577 0.5012 0.7062; 0.1543 0.7634 0.7193; 0.9949 0.6508 0.9419; 0.1549 0.9291 0.9809; 0.3376 0.0013 0.2247; 0.5166 0.2452 0.2303; 0.3445 0.1862 0.4662; 0.5257 0.4157 0.4700; 0.3357 0.9980 0.7213; 0.5254 0.2483 0.7214; 0.3334 0.1827 0.9791; 0.5243 0.4433 0.9886; 0.3366 0.4748 0.2273; 0.4944 0.7531 0.2414; 0.3178 0.6570 0.4782; 0.5131 0.9055 0.4864; 0.3177 0.4599 0.7334; 0.5121 0.7308 0.7138; 0.3359 0.6542 0.9767; 0.5028 0.8922 0.9673; 0.6752 0.9844 0.2331; 0.8411 0.2401 0.2249; 0.6848 0.1547 0.4715; 0.8420 0.4164 0.4570; 0.6774 0.9937 0.7170; 0.8284 0.2696 0.7189; 0.6881 0.1628 0.9773; 0.8615 0.4094 0.9816; 0.6588 0.5057 0.2182; 0.8764 0.7382 0.2060; 0.7000 0.6723 0.4777; 0.8395 0.8829 0.4715; 0.7188 0.4908 0.7187; 0.8277 0.7504 0.7564; 0.6615 0.6442 0.9795; 0.8547 0.9044 0.9816"}}, "notes_on_the_results": {"doubts": ["In LDA no saddle was found near the free path's top, so it has no value there."]}, "run_times": ["one route's r²SCAN+rVV10 relaxations and elastic bands in our DFT code, with starts and steps from PET-MAD (96 atoms): 838 s on 8 vCPUs (AMD EPYC).", "a search for paths with PET-MAD, and its r²SCAN+rVV10 saddles in our DFT code, 2 runs (96 atoms): 3,332 to 4,622 s each on 16 vCPUs (AMD EPYC, Intel Xeon).", "r²SCAN+rVV10 single points in our DFT code, with a search for lower electronic states and Bader charges (96 atoms): 1,014 s on 8 vCPUs (Intel Xeon).", "the phases, bands and saddle relaxed again in r²SCAN, in our DFT code, with steps from PET-MAD (96 atoms): 808 s on 8 vCPUs (Intel Xeon).", "r²SCAN single points in our DFT code, with a search for lower electronic states (96 atoms): 746 s on 8 vCPUs (Intel Xeon).", "the phases, bands and saddle relaxed again in PBEsol, in our DFT code, with steps from PET-MAD (96 atoms): 755 s on 8 vCPUs (Intel Xeon).", "PBEsol single points in our DFT code, with a search for lower electronic states (96 atoms): 81 s on 8 vCPUs (Intel Xeon).", "the phases, bands and saddle relaxed again in LDA, in our DFT code, with steps from PET-MAD (96 atoms): 508 s on 8 vCPUs (AMD EPYC).", "LDA single points in our DFT code, with a search for lower electronic states (96 atoms): 96 s on 8 vCPUs (Intel Xeon).", "HSE06 single points in our DFT code, with a search for lower electronic states (96 atoms): 1,938 s on 16 vCPUs (Intel Xeon).", "r²SCAN+rVV10 single points in our DFT code, with a search for lower electronic states and Berry phases (96 atoms): 349 s on 16 vCPUs (Intel Xeon).", "r²SCAN single points in our DFT code, with a search for lower electronic states and Berry phases (96 atoms): 843 s on 8 vCPUs (Intel Xeon).", "PBEsol single points in our DFT code, with a search for lower electronic states and Berry phases (96 atoms): 181 s on 8 vCPUs (AMD EPYC).", "LDA single points in our DFT code, with a search for lower electronic states and Berry phases (96 atoms): 100 s on 8 vCPUs (Intel Xeon)."]}